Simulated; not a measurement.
{"formula": "K3Pb2Cl8", "space_group": "P-1", "property": "dielectric response", "method": {"name": "r²SCAN+rVV10 finite displacements for the vibrations and the Born charges, by forces and Berry phases, and HSE06 perturbation theory for the electronic permittivity, at 0 K, in its magnetic order", "program": "dft", "known_error": "In our tests of this method on magnetic insulators in which HSE06 gave a value, most of them with a U, the electronic permittivity was typically 5% from the measured one (12 crystals, whose mean errors reached 10%), and the static one typically 7% (15, many measured at room temperature, whose mean errors reached 21%)."}, "notes": ["Perturbation theory here doesn't take r²SCAN with spin, so the electronic permittivity is HSE06's, on the same structure.", "The indices and the reflectance, at normal incidence, hold well below the gap and above the vibrations, and the polarisability is by Clausius and Mossotti's relation. A single permittivity is a mean over directions, and the single index and the reflectance follow from the mean electronic permittivity. The principal indices are listed lowest first, and the birefringence is their spread.", "Tensors have x along a and y in the plane of a and b, and a Born tensor is that of the atom at its site's listed position, with a row for each direction of the field. An element's sites are numbered in the structure's order.", "The listed frequencies are harmonic, at Γ and transverse, with each degenerate set given once. Stability away from Γ wasn't calculated.", "The values leave out spin–orbit coupling.", "The remaining notes are on the crystal's structure and ground state.", "r²SCAN+rVV10 can choose the wrong magnetic order, or give one to a crystal that really has none."], "caution": "Some of these results are doubtful; see the notes after them.", "values": {"static_permittivity": 7.89, "electronic_permittivity": 2.65, "ionic_permittivity": 5.23, "refractive_index": 1.63, "principal_refractive_indices": [1.506, 1.629, 1.744], "birefringence": 0.238, "reflectance_below_the_gap": 0.057, "electronic_polarisability_Å3_per_formula_unit": 40.2, "static_permittivity_tensor": [[14.6, -0.11, 0.04], [-0.11, 5.28, 0.74], [0.04, 0.74, 3.76]], "electronic_permittivity_tensor": [[3.04, 0.03, -0.03], [0.03, 2.6, 0.14], [-0.03, 0.14, 2.33]], "born_charges_e": [{"site": "K1", "mean": 1.09, "tensor": [[1.04, 0.11, 0.1], [0.05, 1.58, -0.25], [0.06, -0.1, 0.64]]}, {"site": "K2", "mean": 1.12, "tensor": [[1.13, -0.08, -0.09], [-0.06, 1.57, -0.24], [-0.07, -0.07, 0.67]]}, {"site": "K3", "mean": 1.1, "tensor": [[1.05, 0.11, 0.05], [0.09, 0.68, 0.21], [0.05, 0.06, 1.58]]}, {"site": "Pb1", "mean": 2.99, "tensor": [[4.03, 0.12, 0.06], [0.05, 2.71, 0.33], [0.1, 0.29, 2.23]]}, {"site": "Pb2", "mean": 2.92, "tensor": [[4.43, -0.25, -0.06], [-0.09, 2.62, 0.77], [-0.15, 0.72, 1.72]]}, {"site": "Cl1", "mean": -0.99, "tensor": [[-0.79, 0, -0.11], [-0.03, -1.33, -0.29], [-0.14, -0.36, -0.85]]}, {"site": "Cl2", "mean": -1.25, "tensor": [[-2.03, 0.08, -0.11], [0.06, -0.84, 0.1], [-0.1, 0.11, -0.89]]}, {"site": "Cl3", "mean": -1.19, "tensor": [[-2.1, -0.11, 0.04], [-0.08, -0.8, 0.16], [0.09, 0.21, -0.67]]}, {"site": "Cl4", "mean": -1.18, "tensor": [[-0.92, 0.02, 0.14], [0.03, -1.62, -0.38], [0.15, -0.41, -1.02]]}], "infrared_active_frequencies_cm-1": [18, 30, 38, 46, 51, 58, 70, 73, 79, 84, 95, 112, 119, 123, 129, 149, 154, 157, 161, 171, 179, 180, 183, 189], "permittivity_that_each_adds": [0.05, 0.01, 0.01, 0.1, 0.27, 0.06, 0.13, 0.38, 2.46, 0.07, 0.03, 0.1, 0.0, 0.31, 0.04, 0.23, 0.34, 0.03, 0.16, 0.08, 0.04, 0.16, 0.05, 0.1], "other_optical_frequencies_cm-1": [89, 110, 116, 132, 134, 134, 153, 159, 166, 179, 191, 209], "highest_polar_longitudinal_frequency_cm-1": 220}, "structure": {"cell": {"a": 8.508, "b": 8.82, "c": 8.733, "alpha": 60.51, "beta": 60.46, "gamma": 62.06}, "sites": [["K", "1a", 0, 0, 0], ["K", "1d", 0.5, 0, 0], ["K", "1g", 0, 0.5, 0.5], ["Pb", "1c", 0, 0.5, 0], ["Pb", "1e", 0.5, 0.5, 0], ["Cl", "2i", 0.2159, 0.2877, 0.785], ["Cl", "2i", 0.231, 0.2845, 0.2174], ["Cl", "2i", 0.2358, 0.7115, 0.7896], ["Cl", "2i", 0.2689, 0.7325, 0.2156]], "relaxed_in": "r²SCAN+rVV10", "starting_structure": "a calculated one from the Materials Project"}, "ground_state": {"method": "r²SCAN+rVV10", "program": "dft", "energy_above_hull_meV_per_atom": 107, "magnetic_order": "antiferromagnetic", "kind_of_order_is_decided_in_this_method": false}, "notes_on_the_results": {"notes": ["Of the 5.23 that the ions add to the mean permittivity, 2.46 comes from the vibration at 79 cm⁻¹ (kinetic energy 72% Cl, 17% Pb and 11% K). The lowest vibration that adds 0.1 or more is at 51 cm⁻¹ (40% Pb, 35% Cl and 25% K), and adds 0.27. The polar vibrations' mean frequency, weighted by what each adds and taken over inverse squares, is 83 cm⁻¹. That leaves out those under 46 cm⁻¹, which together add only 0.07.", "The lowest optical vibration's kinetic energy is 54% Pb, 31% Cl and 15% K, and the highest one's 100% Cl.", "The lowest frequency is too near zero to tell whether the crystal would distort, since for such a vibration a real one under 20 cm⁻¹ can't be told from an imaginary one.", "Where the gap without exact exchange is narrow or closed, as it is here, HSE06's electronic permittivity can be far off.", "The structure's symmetry forbids piezoelectricity.", "A comparison in PBEsol, without dispersion forces, on the crystal relaxed again, gave no result. In PBEsol the least direct gap is only 0.22 eV, under our limit of 0.3 eV, below which the response to a field may not be converged. That relaxation, and any run in PBEsol with phonons or Berry phases, count in this record's times, but not in its values.", "The remaining notes are on the crystal's structure and ground state.", "The magnetic order is undecided, since the lowest states are too close to rank with confidence. The spins lie 8.5 Å or more apart and hardly couple, so they would be paramagnetic at all but the lowest temperatures.", "The gap depends on the order: in r²SCAN+rVV10 and on the same k-points, another state, with a net moment of 1.0 μB per formula unit, has a gap that is 0.14 eV narrower.", "In r²SCAN+rVV10, a gap as narrow as this crystal's is often half the real one, or less.", "By the formula's charges, its Pb has a partly filled s shell, so in the real crystal those ions may split into two valences, and have no moments. In our tests the lowest forms of BaBiO₃, SrBiO₃ and BiO₂ had two Bi sites and no moments."]}, "run_times": {"this_property": ["r²SCAN+rVV10 finite-difference Γ-point phonons with their ground state, 2 runs (26 atoms, spin-polarised): 7.5 h (48 k-points) and 11 h (168 k-points) on 16 vCPUs (AMD EPYC).", "r²SCAN+rVV10 single point with Berry-phase polarisation, 40 runs (26 atoms, 75 k-points, spin-polarised): 34 s to 3.0 min each on 16 vCPUs, summing to 60 min.", "HSE06 single point (26 atoms, 8 k-points, spin-polarised): 82 s on 16 vCPUs (AMD EPYC).", "HSE06 DFPT permittivity and Born charges with their ground state (26 atoms, 8 k-points, spin-polarised): 94 min on 32 vCPUs (AMD EPYC).", "PBEsol single point (26 atoms, 12 k-points, spin-polarised): 7 s on 16 vCPUs (AMD EPYC).", "PBEsol relaxation, 2 runs (26 atoms, spin-polarised): 17 s (48 k-points, 2 steps) and 39 s (24 k-points, 8 steps) on 16 vCPUs (AMD EPYC).", "PBEsol single point with band energies, 2 runs (26 atoms, 48 k-points, spin-polarised): 56 s (bands at 90 k-points) and 66 s (bands at 68 k-points) on 16 vCPUs (AMD EPYC).", "Together these used 368 vCPU-hours."]}}